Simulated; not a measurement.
{"formula": "Tl4TiSe4", "space_group": "P2_1/c", "property": "spin–orbit splittings at the band edges", "method": {"name": "r²SCAN with spin–orbit coupling", "program": "dft", "known_error": "In our tests on 11 semiconductors with no atom heavier than tellurium, r²SCAN's split-off energies were typically 5% under the measured ones (in Carrier and Wei, arXiv:cond-mat/0403409), while its gaps are usually too narrow, and its spin splittings have had only one test against measurement (Sakano et al., arXiv:1205.3005)."}, "notes": ["The bands, and so the gap, were made self-consistent with spin–orbit coupling, with no atom moved.", "The crystal has an inversion, which with time reversal keeps every level twofold, so no band's spins are split.", "Coordinates of k are in the reciprocal axes of the conventional cell.", "The remaining notes are on the crystal's structure and ground state.", "The gap in r²SCAN+rVV10 is typically 20 to 30% too narrow, by our tests.", "With spin–orbit coupling a gap in r²SCAN+rVV10 is usually too narrow, so it needn't be nearer the real one than the gap without."], "caution": "The crystal's structure or ground state is in some doubt; see the notes after the results.", "values": {"r²SCAN_gap_without_the_coupling_eV": 2.21, "r²SCAN_gap_with_the_coupling_eV": 2.04, "valence_top_at": "near k = (0.17, 0.08, 0.17)", "conduction_bottom_at": "zone-boundary point k = (0.5, 0, 0)", "valence_spin_splitting_meV": 0, "valence_spin_splitting_coefficient_α_eV_Å": 0, "conduction_spin_splitting_meV": 0, "conduction_spin_splitting_coefficient_α_eV_Å": 0}, "structure": {"cell": {"a": 8.515, "b": 8.39, "c": 15.696, "beta": 103.61}, "sites": [["Tl", "4e", 0.0332, -0.0032, 0.1252], ["Tl", "4e", 0.194, 0.6072, 0.13], ["Tl", "4e", 0.3913, 0.2058, 0.861], ["Tl", "4e", 0.4012, 0.1759, 0.1112], ["Ti", "4e", 0.2066, 0.6114, 0.8776], ["Se", "4e", 0.0511, 0.1761, 0.7159], ["Se", "4e", 0.1751, 0.1172, 0.4638], ["Se", "4e", 0.296, 0.6612, 0.4662], ["Se", "4e", 0.3969, 0.5524, 0.7924]], "relaxed_in": "r²SCAN+rVV10", "starting_structure": "a calculated one from the Materials Project"}, "ground_state": {"method": "r²SCAN+rVV10", "program": "dft", "energy_above_hull_meV_per_atom": 0, "magnetic_order": "none"}, "notes_on_the_results": {"notes": ["Without the coupling, neither edge is a threefold level that lies clear of the other bands, so no split-off energy is given.", "The remaining notes are on the crystal's structure and ground state.", "The ground state's band edges weren't searched for again with spin–orbit coupling, so its gap with that may be too wide."]}, "run_times": {"this_property": ["r²SCAN single point, 2 runs (36 atoms): 10 s (12 k-points) and 22 s (48 k-points) on 16 vCPUs (AMD EPYC).", "r²SCAN single point with band energies, 3 runs (36 atoms, 12 k-points): from 28 s (bands at 32 k-points) to 60 s (bands at 17 k-points) on 16 vCPUs, summing to 1.9 min.", "r²SCAN+SOC single point with band energies (36 atoms, 12 k-points, with a search for the band edges over many further k-points): 70 s on 16 vCPUs (AMD EPYC).", "Together these used 58 vCPU-minutes."]}}